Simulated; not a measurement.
{"film": "amorphous Ga₂O₃", "defect": "one H in an oxygen vacancy", "method": "Plane-wave PAW DFT in VASP 6.6.1, with the potentials In_d, Ga_d_GW, Zn, O and H, at 450 eV, in a periodic amorphous cell of about 72 metal atoms, made self-consistent at the one k-point (¼, ¼, ¼). Each run begins with a rough one in PBEsol, which in a charged cell gives a BRMIX warning, as it starts from neutral atoms. Every run is a single point at a structure that r²SCAN relaxed in our DFT code, in a cell that a learned potential had quenched. A defect's structure is a minimum from a search about one site. It needn't be the lowest there, nor its charge the stable one. The cell has one defect for about 100 O, and a uniform background cancels any charge. Its O are matched to the perfect film's by the least movement, which also names any vacant site, and a distance from the defect is from the nearest of that site and its H. r²SCAN and LAK are meta-GGAs, and HSE06 is a screened hybrid. A quadrupole coupling, as NMR sees it, is C_Q = eQV_zz/h, where V_zz is the largest principal value in size of the electric field gradient at the nucleus, with the atoms at rest and no spin. η is that tensor's asymmetry, from 0 to 1, and near 1 the sign of C_Q means little. Q is 2.85783 for ²H, −25.58 for ¹⁷O, 772 for ¹¹⁵In, 107 for ⁷¹Ga and 122 for ⁶⁷Zn, in mb (Pyykkö, Mol. Phys. 116, 1328, 2018), the last good to 8%. The cores are frozen, so their polarisation is left out. The atoms described are any H, any hydroxyl's O, the nearest metal to any H on metal and, where electrons are trapped, the nearby metal or pair of metals whose spheres gain most s electrons in r²SCAN. Beside an H, those must also match the metals that hold the electrons in our DFT code. If that leaves no O or no metal, the most changed one is added, which is that within 4 Å whose 1s level the defect moves most, up or down. In, Ga and Zn count as bonded to O within 2.65, 2.35 and 2.5 Å, and to H within 2.45, 2.2 and 2.25, and H to O within 1.3.", "film's_making": "The film is modelled by 8 cubic, periodic and stoichiometric cells of 180 atoms, with no surface and no hydrogen of their own. A learned potential cooled each from a melt, at 10 K/ps from 1,900 to 700 K, at no pressure. r²SCAN relaxed the cells to zero pressure, though a cube keeps a shear stress of about 1 GPa, and aged them: it put a vacancy (neutral, and +2) or a proton at each O, or a hydride beside each metal atom, relaxed, undid that and relaxed again, and kept any form that was over 0.04 eV lower with no O–O or metal–metal bond. A wider search can still find lower ones. A sputtered or ALD film isn't made so, and its structure may differ.", "known_errors": "Against PySCF's r²SCAN with all electrons in 11 small molecules, the gradients at In, Ga and Zn were on average 10 to 12% too small with the usual potentials, and 2 to 4% with semicore ones, which free the next s and p shells. With either they were about 4% too small at O, and 3% too large at H. In four cells of amorphous InGaZnO₄, semicore potentials raised In's by 10%, Ga's by 9% and Zn's by 4%. No value here is corrected for that. In five defects' cells with the usual potentials, a cutoff of 600 eV or four k-points moved an element's in r²SCAN by under 1% on average. No larger cell was tried, and no second code has repeated a film.", "lab_check": "Against seven measured couplings of Zn, Ga and O in crystalline oxides and hydroxides, r²SCAN's median miss was 20%, which misses our bar of 15%, LAK's 20% and HSE06's 18%. r²SCAN's were 20 to 26% too small at three Ga, 43% at the one Zn, and up to 17% too large at three O. With semicore potentials, which we tried afterwards, its median miss was 18%. We found none at In or H, or in a film.", "series": "Quadrupole couplings: single H atoms in oxygen vacancies in amorphous Ga₂O₃", "cell": {"name": "cell 3, site 144", "atoms_with_no_defect": "Ga72 O108", "side_Å": 12.74, "film's_density_g/cm³": 5.26}, "charge": "+1", "hydrogen_is": "H on metal", "metals_about_the_vacant_site_in_the_perfect_film": "Ga3", "atoms_within_4_Å_of_the_defect_or_described_below,_by_their_numbers_in_this_cell,_xyz_in_Å": "the vacant site: 0.42 -0.46 -0.12; H 179: 0.00 0.00 0.00; Ga 58: -0.43 -0.02 1.50; O 127: 1.85 -1.79 -0.98; Ga 18: 1.17 -0.48 -2.15; Ga 41: 1.98 -1.86 0.90; O 153: 0.64 -1.34 2.36; O 126: -0.44 0.33 -2.74; O 150: 2.80 -0.30 1.52; O 113: -0.39 2.73 0.90; O 97: -2.24 -0.01 1.86; O 159: -2.68 -0.86 -0.77; O 87: 0.45 1.14 2.70; Ga 25: -2.15 0.28 -2.02; O 123: 2.72 0.54 -1.97; O 72: -2.38 1.82 -0.92; O 89: -1.09 -3.28 -0.72; Ga 20: -0.55 3.23 -0.88; O 103: 1.19 -3.55 1.07; Ga 10: -3.18 1.02 0.62; O 155: 2.64 2.13 0.66; O 149: 1.10 2.85 -1.74; Ga 67: 2.73 2.21 -1.11; O 88: 1.30 -1.82 -3.41; Ga 60: 1.35 2.85 1.94; Ga 16: 2.06 0.12 3.23; Ga 62: -2.84 -2.63 -0.43; Ga 29: 2.15 -3.17 -2.37", "nuclei": [{"nucleus": "²H of atom 179", "is": "an H on metal", "neighbours_(and_how_many_O_each_metal_has)": "Ga at 1.56 Å (3 O); nearest O at 2.75 and 2.79 Å", "C_Q_MHz": {"r²SCAN": 0.081, "LAK": 0.085, "HSE06": 0.083}, "η": {"r²SCAN": 0.07, "LAK": 0.07, "HSE06": 0.07}}, {"nucleus": "¹⁷O of atom 123", "is": "the most changed O within 4 Å", "neighbours_(and_how_many_O_each_metal_has)": "Ga at 1.87 Å (4 O), Ga at 1.88 Å (4 O), Ga at 1.92 Å (4 O)", "from_the_defect_Å": 3.11, "in_the_perfect_film": "Ga at 1.85 Å (4 O), Ga at 1.88 Å (5 O), Ga at 1.98 Å (5 O)", "moved_from_there_Å": 0.1, "in_the_perfect_film_in_r²SCAN": {"C_Q_MHz": 3.86, "η": 0.78}, "C_Q_MHz": {"r²SCAN": 5.15, "LAK": 4.82, "HSE06": 5.34}, "η": {"r²SCAN": 0.51, "LAK": 0.53, "HSE06": 0.48}}, {"nucleus": "⁷¹Ga of atom 58", "is": "the nearest metal to an H on metal", "neighbours": "O at 1.84, 1.89 and 1.90 Å; H at 1.56 Å; nearest metal Ga at 3.03 Å", "from_the_defect_Å": 1.56, "in_the_perfect_film": "O at 1.86, 1.86, 1.91, 2.05 and 2.09 Å; nearest metal Ga at 2.94 Å", "moved_from_there_Å": 0.35, "in_the_perfect_film_in_r²SCAN": {"C_Q_MHz": 15.5, "η": 0.53}, "C_Q_MHz": {"r²SCAN": 24.8, "LAK": 24.8, "HSE06": 25.5}, "η": {"r²SCAN": 0.79, "LAK": 0.78, "HSE06": 0.77}}], "other_atoms_within_4_Å": {"columns": "the atom (and its neighbours), its distance from the defect in Å, C_Q in MHz in the perfect film in r²SCAN, the same here in r²SCAN, LAK and HSE06, and η here in r²SCAN", "rows": ["O 127 (Ga3, was Ga4) 2.13 3.40 5.74 5.46 5.91 0.22", "Ga 18 (4 O, was 5 O) 2.17 13.8 23.3 23.4 24.0 0.43", "Ga 41 (5 O) 2.33 -16.1 25.9 26.3 26.7 0.98", "O 153 (Ga4) 2.64 -3.10 -3.29 -3.17 -3.35 0.84", "O 126 (Ga3) 2.80 6.07 6.96 6.56 7.14 0.47", "O 150 (Ga3) 2.89 5.47 5.55 5.33 5.66 0.78", "O 113 (Ga3) 2.90 3.48 4.92 4.71 5.04 0.57", "O 97 (Ga3) 2.91 6.48 6.26 5.98 6.41 0.18", "O 159 (Ga2) 2.92 -5.66 -5.48 -5.12 -5.70 0.77", "O 87 (Ga4) 2.96 2.23 2.47 2.41 2.46 0.39", "Ga 25 (4 O) 2.96 20.2 -17.2 -17.3 -18.1 0.93", "O 72 (Ga4) 3.14 2.34 2.31 2.19 2.40 0.64", "O 89 (Ga3) 3.26 4.84 4.79 4.50 4.91 0.20", "Ga 20 (5 O) 3.39 -16.9 -22.5 -22.8 -23.4 0.27", "O 103 (Ga3) 3.40 5.32 4.85 4.61 4.97 0.42", "Ga 10 (4 O) 3.40 12.7 11.5 11.6 11.8 0.34", "O 155 (Ga3) 3.45 6.13 6.44 6.06 6.60 0.14", "O 149 (Ga3) 3.51 6.58 6.32 5.97 6.49 0.21", "Ga 67 (4 O) 3.66 17.2 16.9 17.0 17.5 0.95", "O 88 (Ga3) 3.67 5.95 5.55 5.17 5.77 0.59", "Ga 60 (6 O, was 5 O) 3.71 22.3 13.2 13.4 13.6 0.44", "Ga 16 (6 O, was 5 O) 3.77 29.8 28.1 28.4 28.9 0.11", "Ga 62 (4 O) 3.89 23.8 25.2 25.2 25.8 0.53", "Ga 29 (5 O) 3.92 -27.8 -27.8 -28.0 -28.6 0.60"]}, "run_times": ["r²SCAN ground state, with core levels and field gradients, in VASP, 2 runs (180 atoms): 329 to 475 s each on 16 vCPUs (AMD EPYC, Intel Xeon).", "LAK ground state, with core levels and field gradients, in VASP (180 atoms): 482 s on 16 vCPUs (Intel Xeon).", "HSE06 ground state, with core levels and field gradients, in VASP (180 atoms): 3,362 s on 16 vCPUs (AMD EPYC)."]}